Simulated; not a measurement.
{"formula": "Ca2Sn", "space_group": "P6_3/mmc", "property": "optical response and colour of a metal", "method": {"name": "r²SCAN", "program": "dft", "known_error": "In our tests on 21 metals, its reflectance near 633 nm missed the measured one by 4 percentage points in the median, but by 19 to 28 in copper, TiN and AuAl₂, and in an earlier test by 38 in VN."}, "notes": ["The spectrum is that of independent particles, without local fields or spin–orbit coupling. The free electrons' damping isn't calculated, but taken as 0.1 eV. The transitions between bands are smeared by 0.1 eV, and their lifetimes, which would smooth peaks and dips, are left out.", "A reflectance is a flat surface's at normal incidence, and the colour is that of its mirror reflection in daylight. They and ε are means over polarisations. The film is free-standing and has that mean ε, and the sunlight is AM1.5G. The sphere is far smaller than the wavelength, and a value for a range is a mean over photon energy."], "caution": "Some of these results are doubtful; see the notes after them.", "values": {"unscreened_plasma_energy_of_free_electrons_eV": null, "polarisation_of_plasmon_and_onset": "none, as they are those of the mean ε", "lowest_plasmon_eV": null, "interband_onset_eV": 0.58, "reflectance_percent": {"450 nm": 52, "550 nm": 60, "633 nm": 53, "650 nm": 52}, "permittivity_at_633_nm": {"ε1": 17, "ε2": 26}, "interband_ε2": {"0.5 eV": 0.65, "0.75 eV": 1.5, "1 eV": 3.1, "1.25 eV": 7.0, "1.5 eV": 11, "2 eV": 27, "3 eV": 10, "5 eV": 6.2}, "colour_CIELAB": {"L*": 80, "a*": -5, "b*": 5, "C*": 7}, "sunlight_absorbed_by_an_opaque_piece_percent": 52, "daylight_through_a_10_nm_film_percent": 16, "width_of_hyperbolic_range_eV": 0.0, "absorption_of_a_small_sphere_in_water_um2_per_um3": {"400 to 700 nm": 15, "700 to 1350 nm": 1.8}, "mean_interband_ε2_from_800_to_2500_nm": 4.6}, "structure": {"cell": {"a": 5.378, "c": 7.194}, "sites": [["Ca", "2a", 0, 0, 0], ["Ca", "2c", "1/3", "2/3", 0.25], ["Sn", "2d", "1/3", "2/3", 0.75]], "relaxed_in": "r²SCAN", "starting_structure": "a calculated one from the Alexandria database"}, "ground_state": {"method": "r²SCAN", "program": "dft", "energy_above_hull_meV_per_atom": 18, "magnetic_order": "none"}, "notes_on_the_results": {"notes": ["In this method it is a semimetal, whose few free carriers depend on how the Fermi level is smeared. Their plasma energy comes out about 1.5 eV (1.4 across c and 1.5 along c), which is too rough to count as a value, and the plasmon gets none either.", "Up to 8 eV, the mean ε₂ of the transitions between bands has local peaks of 31 at 2.1 eV, 11 at 3.6 eV and 2.1 at 7.5 eV. It first reaches 1 at 0.58 eV.", "Between 0.5 and 5 eV, a small sphere of it in water absorbs with its most prominent peak at 3.20 eV, where its cross-section for each volume is 40 μm² per μm³ and ε is −0.87 + 6.8i for the polarisation that absorbs most. By 5 eV that cross-section has risen further, to 84. The sphere's plasmon needs ε₁ near −3.5 and a small ε₂.", "From 3.24 eV to 3.61 eV, ε₁ is negative for one polarisation and positive for another. But to count as hyperbolic it has to be larger in size than ε₂ in both, and no such range is 0.05 eV wide. Within that stretch it comes nearest at 3.26 eV, where ε is −1.1 + 8.5i across c and 0.83 + 6.5i along c.", "The remaining notes are on the crystal's structure and ground state.", "The crystal lies 18 meV per atom above another structure of this formula, one from the Materials Project in space group Pnma."]}, "run_times": {"this_property": ["r²SCAN single point with independent-particle optics (6 atoms, 384 k-points, 105 bands, k·p interpolation between the k-points): 33 s on 4 vCPUs (AMD EPYC)."]}}